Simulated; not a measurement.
{"formula": "Ti2WCo", "space_group": "P4/mmm", "property": "orbital make-up of the electronic states", "method": {"name": "r²SCAN, with Löwdin's projections of the states", "program": "our DFT code", "known_error": "In our tests on 61 crystals, our DFT code and VASP agreed within 0.05 eV on a centre and 1 point on a share nine times in ten, but another choice of orbitals often changes a share by 10 to 60% of itself, and typically moves a centre by 0.1 eV, or by 0.3 for an early metal's d and 0.7 for a metal's p."}, "notes": ["Our DFT code projects the states on free atoms' orbitals, made orthogonal by Löwdin's method, and our own script averages over energy, so counts and shares are approximate.", "A shell's centre is the mean energy of the middle 80% of its filled states, over all its element's atoms, and its marks are the means around their 10% and 90% points. Its count includes its share of the bonds, so a formally empty shell has one too.", "Energies are from the Fermi level, and states are counted down to −12 eV, or −17 for Ti 3d and W 5d. A shell may have gaps between its marks, so its centre is a mean and needn't be a level. Weight in a distant band can pull a mark far out, and the centre too.", "Densities of states are of both spins, and are converged to about 5%, except beside narrow peaks and in dips. Those at the Fermi level are averaged over about 0.1 eV, so beside a steep edge they take in its tail.", "The rest of the states lies in shells that aren't named, such as most elements' outer s, or in no orbital, as between the atoms. Most metals' empty p shells aren't projected on, so their neighbours' counts and shares take in part of that weight.", "These states are calculated without spin–orbit coupling, which would split W 5d.", "The remaining notes are on the crystal's structure and ground state.", "r²SCAN puts the magnetic metals Cr, Fe and Co too low in energy beside many of their compounds, so one that has been made can seem unstable, most of all where that element is among its competing phases.", "r²SCAN can give a metal moments that are too large, or that the real one lacks, and can choose the wrong order."], "caution": "The crystal's structure or ground state is in some doubt; see the notes after the results.", "structure": {"cell": {"a": 3.078, "c": 6.183}, "sites": [["Ti", "2g", 0, 0, 0.2601], ["W", "1c", 0.5, 0.5, 0], ["Co", "1d", 0.5, 0.5, 0.5]], "relaxed_in": "r²SCAN", "starting_structure": "a calculated one from the Alexandria database"}, "values": {"filled_shells": {"Ti 3d": {"electrons_per_atom": 2.9, "centre_eV": -1.85, "lower_mark_eV": -3.7, "upper_mark_eV": -0.4}, "W 5d": {"electrons_per_atom": 5.2, "centre_eV": -1.97, "lower_mark_eV": -3.8, "upper_mark_eV": -0.5}, "Co 3d": {"electrons_per_atom": 7.8, "centre_eV": -2.26, "lower_mark_eV": -3.5, "upper_mark_eV": -1.1}}, "states_at_the_fermi_level_per_eV_per_atom": 0.67, "mean_states_per_eV_per_atom_in_ranges_from_the_fermi_level": {"−1.5 to 0 eV": 1.15, "−0.3 to 0 eV": 0.73, "0 to 0.3 eV": 0.72, "0 to 1.5 eV": 0.81}, "shares_at_the_fermi_level_percent": {"Ti 3d": 44, "W 5d": 27, "Co 3d": 11, "the rest": 18}, "states_at_the_fermi_level_per_eV_per_atom_of_its_element": {"Ti 3d": 0.59, "W 5d": 0.73, "Co 3d": 0.3}}, "ground_state": {"method": "r²SCAN", "program": "our DFT code", "energy_above_hull_meV_per_atom": 79, "magnetic_order": "antiferromagnetic", "kind_of_order_is_decided_in_this_method": false}, "notes_on_the_results": {"notes": ["Within 1.5 eV of the Fermi level the density of states, per eV and atom and averaged over about 0.1 eV, is highest (1.55) at the lower end of that range. Within 1.5 eV of the Fermi level it is lowest (0.60) at +1.00 eV.", "The remaining notes are on the crystal's structure and ground state.", "The magnetic order is undecided, since the lowest states are too close to rank with confidence."]}, "run_times": {"this_property": ["Our DFT code, r²SCAN single point with density of states (8 atoms, 432 k-points, 2,646-point k-mesh for the density of states, spin-polarised): 21 s on 16 vCPUs (AMD EPYC)."]}}